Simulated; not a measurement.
{"formula": "CuAuIn2S4", "space_group": "Fmm2", "property": "electronic permittivity and Born charges", "method": {"name": "HSE06 perturbation theory, with the ions held, on the structure from r²SCAN", "program": "dft", "known_error": "In our tests of HSE06 on 19 crystals without moments, the electronic permittivity was typically 2% from the measured one, and at worst 35% too low."}, "notes": ["The indices and the reflectance, at normal incidence, hold well below the gap and above the vibrations, and the polarisability is by Clausius and Mossotti's relation. A single permittivity is a mean over directions, and the single index and the reflectance follow from the mean electronic permittivity. The principal indices are listed lowest first, and the birefringence is their spread.", "Tensors have x along a and y in the plane of a and b, and a Born tensor is that of the atom at its site's listed position, with a row for each direction of the field. An element's sites are numbered in the structure's order.", "The structure's stability wasn't tested in HSE06.", "The values leave out spin–orbit coupling.", "The remaining notes are on the crystal's structure and ground state.", "r²SCAN puts Cu's and Ag's filled d levels too high, so such a compound's gap is typically 0.6 to 1.1 eV too narrow, and can close."], "caution": "Some of these results are doubtful; see the notes after them.", "structure": {"cell": {"a": 7.994, "b": 7.987, "c": 11.441}, "sites": [["Cu", "4a", 0, 0, 0], ["Au", "4a", 0, 0, 0.4008], ["In", "8b", 0.25, 0.25, 0.2263], ["S", "8c", 0, 0.2469, 0.0972], ["S", "8d", 0.2151, 0, 0.8612]], "relaxed_in": "r²SCAN", "starting_structure": "a calculated one from the Alexandria database"}, "values": {"electronic_permittivity": 6.59, "refractive_index": 2.57, "principal_refractive_indices": [2.448, 2.593, 2.658], "birefringence": 0.21, "reflectance_below_the_gap": 0.193, "electronic_polarisability_Å3_per_formula_unit": 28.4, "electronic_permittivity_tensor": [[7.07, 0, 0], [0, 5.99, 0], [0, 0, 6.72]], "born_charges_e": [{"site": "Cu", "mean": 0.81, "tensor": [[0.83, 0, 0], [0, 0.69, 0], [0, 0, 0.91]]}, {"site": "Au", "mean": 0.54, "tensor": [[0.63, 0, 0], [0, 0.23, 0], [0, 0, 0.77]]}, {"site": "In", "mean": 2.98, "tensor": [[3.19, 0.24, 0], [0.19, 3.1, 0], [0, 0, 2.65]]}, {"site": "S1", "mean": -1.96, "tensor": [[-2.67, 0, 0], [0, -1.26, 0.04], [0, 0.11, -1.96]]}, {"site": "S2", "mean": -1.69, "tensor": [[-1.25, 0, -0.14], [0, -2.3, 0], [-0.21, 0, -1.53]]}]}, "ground_state": {"method": "r²SCAN", "program": "dft", "energy_above_hull_meV_per_atom": 51, "magnetic_order": "none"}, "notes_on_the_results": {"notes": ["Where the gap without exact exchange is narrow or closed, as it is here, HSE06's electronic permittivity can be far off."]}, "run_times": {"this_property": ["HSE06 single point (8 atoms, 4×4×4 k-mesh): 24 s on 16 vCPUs (Intel Xeon).", "HSE06 DFPT permittivity and Born charges with their ground state (8 atoms, 4×4×4 k-mesh, 6×6×6 k-mesh for the field's response in a reduced basis, 8×8×8 k-mesh for the sum of the electric susceptibility, 3×3×3 k-mesh for the exact exchange in that response): 12 min on 32 vCPUs (Intel Xeon).", "Together these used 6.5 vCPU-hours."]}}